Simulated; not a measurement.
{"formula": "SrBi2O6", "space_group": "P-31m", "property": "point defect", "of": {"defect": "N on O's site"}, "method": {"name": "r²SCAN supercell at one k-point, searched from several starting structures in PBEsol, corrected for its size, and set against HSE06's band edges", "program": "VASP 6.6.1, with our DFT code for the band edges and the permittivity, and pydefect 0.10.1 for the correction", "known_error": "Twenty-four acceptors' levels were 0.26 eV from measured ones on average, and mostly too deep; formation energies were 0.5 eV off for Schottky and Frenkel pairs, nearly all in halides, and a like calculation of neutral oxygen vacancies was 0.8 eV off."}, "notes": ["Charges from +3 to −1 were calculated, in a supercell of 54 atoms whose images lie 9.6 Å apart. There, at one mean-value k-point, away from Γ, VASP relaxed 18 defect structures with PBEsol, and then, with r²SCAN, the best at each charge that the defect held. A relaxation stops, often at its first step in the second functional, once it is predicted to gain under 4 meV more in the first or 8 meV in the second, and that gain is counted. One that runs out of steps may have up to 50 meV left. The size correction (after Kumagai and Oba) uses a static permittivity of 7.7 to 12.4 by axis.", "The remaining notes are on the crystal's structure and ground state.", "The gap in r²SCAN is typically 20 to 30% too narrow, by our tests."], "caution": "Some of these results are doubtful; see the notes after them.", "structure": {"cell": {"a": 5.571, "c": 5.369}, "sites": [["Sr", "1a", 0, 0, 0], ["Bi", "2d", "1/3", "2/3", 0.5], ["O", "6k", 0.3706, 0, 0.2831]], "relaxed_in": "r²SCAN", "starting_structure": "a measured one from the Crystallography Open Database"}, "values": {"host_band_gap_eV": 2.77, "stable_charges": null, "transition_levels": [{"charges": "+3/+1", "above_valence_band_eV": null, "below_conduction_band_eV": null}, {"charges": "+1/0", "above_valence_band_eV": 1.76, "below_conduction_band_eV": 1.01, "kind": "electron localised at the defect"}], "formation_energy_with_fermi_level_at_valence_band_top_eV": {"+3": null, "+2": 2.21, "+1": 3.62, "0": 5.38, "-1": 8.84}, "formation_energy_with_fermi_level_in_mid_gap_eV": null, "growth_for_these_energies": {"chemical_potentials_from_elements_at_0_K_eV": {"N": -1.76, "O": 0.0}, "in_equilibrium_with": ["the phases into which the crystal would decompose, in its place", "solid BiO₂ from the Materials Project", "solid Sr₂Bi₂O₇ (structure by analogy)", "solid Sr(NO₃)₂ from the Materials Project"]}, "unpaired_electrons": {"+3": null, "+1": 0, "0": 1}}, "ground_state": {"method": "r²SCAN", "program": "our DFT code", "energy_above_hull_meV_per_atom": 21, "magnetic_order": "none"}, "notes_on_the_results": {"notes": ["Aligned by the mean electrostatic potential, HSE06's valence-band top lies 0.83 eV below r²SCAN's, and its conduction-band bottom 0.21 eV above r²SCAN's, whose gap is 1.73 eV with the supercell's settings. These values leave out spin–orbit coupling, which widens the ground state's gap by 0.04 eV. Unless it is said below, a deep level stays put while those edges move, so its depth changes by that edge's shift.", "At the level (+1/0) the electron is localised in an antibonding orbital around one N (one with 1 O neighbour). Its energy is taken from the orbital that it fills, in the distorted cell with that orbital empty, since r²SCAN would spread it out, and moves with the conduction-band bottom from r²SCAN to HSE06. It isn't known whether the defect can turn negative, since no starting structure put a second electron into the first one's distortion.", "At a charge of +1, it has 1 O at 1.16 Å, where O had 2 Bi at 2.11 Å and 1 Sr at 2.56 Å (of which 1 Sr is now 5.28 Å away and 2 Bi are now 2.42 Å away), and lies 2.8 Å off the site, and one O atom has moved 1.2 Å away from the defect's site. At a charge of +3, with two unpaired electrons and 71% of the atoms' spin on one N and one O, it has 1 O at 1.23 Å and 1 Sr at 2.76 Å, where O had 2 Bi at 2.11 Å and 1 Sr at 2.56 Å (of which 2 Bi are now 2.57 Å away), and lies 0.7 Å off the site, and one O atom has moved 1.5 Å towards the defect's site. At a charge of 0 the defect has the localised electron. 38% of its orbital is on one N, with 30% on one O and 7% on one Bi nearby. The N's bond to O, of 1.16 Å, lengthens by 0.02 Å. Farther out, one Bi at 2.41 Å moves most, by 0.36 Å.", "At a charge of −1 it or the atoms near it can rearrange, but the best such structure that was found misses being stable by 0.69 eV where it comes nearest: it has 2 Bi at 2.11 Å and 1 Sr at 2.56 Å, where O had 2 Bi at 2.11 Å and 1 Sr at 2.56 Å.", "By these energies the crystal can't form from O₂ at 1000 K and 1 bar (−1.10 eV for O), so, of the growths that its competing phases allow, the one that needs the least of that gas is taken, whether or not it is the best. These energies put the crystal 20 meV per atom above its competing phases of other formulas, which is within the functional's error, so it is taken as level with them, which narrows the chemical potentials' range or fixes them.", "Where this defect's charge is +3 or +2, an atom has left its site, or a carrier lies some way off, so the defect has no clear centre. The size correction's point charge is then put at whichever of several places, among the defect's parts, makes the correction largest. One point charge describes so extended a defect only roughly, so those energies and their levels are less sure.", "These further numbers aren't settled. The distortion that traps the electron costs 0.64 eV, so that its light would peak at 1.12 eV.", "No charge more positive than +3 was calculated, though it may reach one, so a level may be missing, and the formation energy too high. Each charge's spin was chosen in PBEsol, at a k-point that splits degenerate levels, so a higher one may be the true one. At a charge of +1 it has moved so far that it is really an interstitial beside a vacancy. Only the nearest neighbours are listed, so longer bonds may be left out. In such a compound of Bi, HSE06's gap may be too wide as well as too narrow, and the levels' depths err with it. The edges' error also passes into the formation energies of charged states, and of those with a shallow or localised carrier.", "At one or more charges, the potentials at the distant atoms, on which the correction for the supercell's size is aligned, disagree among themselves. So that correction is unusually uncertain there, and the values that it's likeliest to spoil aren't given.", "With two or more holes, this defect may have a lower structure than the search found, since the atoms around it can then bond or move in more ways than were tried. So the values that this is likeliest to change aren't given, and the others are for the structures that were found.", "The remaining notes are on the crystal's structure and ground state.", "Learned potentials relaxed some other structures of this formula and put them higher, and DFT didn't calculate them, so one may still be lower."]}, "run_times": {"this_property": ["Our DFT code, r²SCAN single point (9 atoms, 80 k-points): 3 s on 4 vCPUs (AMD EPYC 9R45).", "Our DFT code, HSE06 single point with band energies (9 atoms, 80 k-points, bands at 1 k-point): 21 s on 16 vCPUs (AMD EPYC).", "Our DFT code, r²SCAN single point with band energies (9 atoms, 150 k-points, bands at 4 k-points): 7 s on 4 vCPUs (AMD EPYC).", "Our DFT code, r²SCAN DFPT Γ-point phonons, permittivity and Born charges with their ground state (9 atoms, 5×5×5 k-mesh, further k-points of its own for the field's response): 19 s on 16 vCPUs (AMD EPYC).", "pydefect, finite-size charge corrections, 23 runs: 2 to 4 s each on 4 vCPUs, summing to 58 s.", "Its runs, timed or not, include those on the perfect crystal, and any on an element, but not those behind its hull of competing phases."]}}